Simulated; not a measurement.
{"material": "amorphous SiO₂/largely crystalline HfO₂ with an oxide layer of 75% P and 25% Ba", "family": "dipole layers between amorphous silica and largely crystalline hafnia", "design": {"dopant": "P", "codopant": "Ba", "share": 25}, "added_cations_1e14_per_cm2": {"Ba": 1.81, "P": 5.44}, "method": "Learned potentials made this structure. NEP89 quenched the two films, and PET-MAD relaxed them, and then, with every mass set to 25 u, melted the middle of the stack at 5000 K, held it at 3200 K for 4.5 ps, cooled it to 1400 K in 9 ps and then to 100 K, and relaxed it. r²SCAN at 500 eV (PAW, Γ point, dipole correction) then relaxed it for up to 12 steps, towards 0.12 eV/Å. Atoms tagged 0 stayed where the potentials put them, and those tagged 2 moved as one body. The undoped stacks' and crystalline oxides' values were calculated beforehand in the DFT code, with the same PAW files. A threshold shift is the vacuum step of a blank, which is the same stack with a layer of HfO₂, less this stack's. In trials with P alone, no chain of bonds joined the silica to the hafnia in 3 of 16 cells. The shift of such a cell is that of two separate faces with the oxide between them, and not of a bonded gate stack.", "check_against_measurements": "This method missed its check: for six elements, differences between mean shifts were 0.32 V off, where 0.25 was allowed and predicting no change gives 0.44. That supports a large change's direction, and not its size. The other quantities are unchecked. No measured shift was compared for Ba. No measured shift was compared for P.", "limits": "There is no silicon channel, gate metal or fixed charge, and the layer was put at the interface by hand. The potentials have no explicit long-range electrostatics. PET-MAD's energies favour large dipoles more than r²SCAN's do, so it probably exaggerates differences between layers. The slab's free faces can set its gap. The melt's height is fixed by an assumed volume for each oxide, which the added thickness mostly repeats.", "note": "This is one small glass. Its step scatters from glass to glass by 0.6 to 1.2 V, depending on the layer, so only the mean of many is a prediction. A state's shares are as the DFT code divides it among the atoms, and another division would give other shares.", "zero_of_the_shifts": "The blank only adds HfO₂ to HfO₂, which should shift nothing, yet its vacuum step lies 0.26 ± 0.05 V from that of the stack with no layer, for an unknown cause. So the zero of these shifts is unsure by about that much, and those from the blank were mostly more negative than the measured ones.", "threshold_shift_of_all_cells_V": {"mean": -0.817, "standard_error": 0.097, "cells": 127, "mean_from_the_stack_with_no_layer": -0.553}, "r2SCAN": {"vacuum_step_hafnia_less_silica_eV": 0.762, "slab_gap_eV": 3.275, "highest_filled_state_shares": {"Si": 0.0, "O": 0.94, "Hf": 0.05, "Ba": 0.0, "P": 0.0}, "lowest_empty_state_shares": {"Si": 0.31, "O": 0.69, "Hf": 0.0, "Ba": 0.0, "P": 0.01}, "threshold_shift_V": -2.135, "largest_force_left_eV_per_angstrom": 0.114, "dopants": {"Ba": {"effective_coordination_number": 5.44, "oxygen_bond_angstrom": 2.713, "share_of_its_oxygens_on_Si": 0.09, "share_of_its_oxygens_on_Hf": 0.64}, "P": {"effective_coordination_number": 3.86, "oxygen_bond_angstrom": 1.54, "share_of_its_oxygens_on_Si": 0.23, "share_of_its_oxygens_on_Hf": 0.5}}, "Si_O_Si_bridges": 45, "oxygens_on_one_Si": 6, "O_O_bonds": 0}, "structure_from_the_learned_potentials": {"cell_angstrom": [10.5, 10.5, 30.0], "elements": "Si Si Si O Si O Si O O O O Si Si Si Si O O Si O Si Si O O Si O Si O O Si O O Si O Si O Si Si O Si Si Si O O O O O O O O Si O O O O Si O O O O O O O O O O O O O O O O O O Hf Hf O O O O O O O O O Hf O O O O O O O O Hf O O O Hf O Hf O O Hf O Hf Hf Hf O O O Hf O O Hf Hf O O Hf O O Hf Hf O O O Hf Hf O O Hf Hf O Hf O O O O Hf Hf O O Hf O O Ba O O O O O O Ba P P O O P O O O O O P P P O O O O", "tags": "1011110001110111010111011010011010000100011100000101010010010000010101112111121121112221222121112212112211222222221122221121211112112121121212211111111111111111111111111", "positions_angstrom": [[3.21, 7.178, 11.083], [4.583, 10.281, 6.078], [5.718, 5.994, 11.025], [7.6, 8.786, 9.608], [9.509, 9.066, 11.948], [8.433, 3.705, 10.063], [7.96, 3.932, 8.463], [3.571, 0.845, 5.32], [2.392, 4.998, 7.582], [3.739, 0.37, 12.419], [5.879, 6.813, 9.644], [8.495, 6.369, 11.826], [2.43, 1.911, 5.836], [4.109, 10.223, 10.951], [4.341, 3.438, 10.214], [3.247, 0.597, 9.871], [4.439, 0.126, 7.68], [1.578, 5.118, 10.556], [9.932, 1.533, 7.336], [9.474, 3.761, 11.305], [7.369, 10.134, 10.466], [4.444, 6.506, 11.858], [4.771, 2.489, 8.858], [0.604, 10.302, 14.229], [5.546, 4.446, 10.558], [3.667, 1.329, 8.482], [3.244, 6.738, 9.53], [2.744, 3.464, 5.408], [8.448, 7.494, 6.634], [9.213, 7.592, 12.617], [5.732, 10.323, 10.663], [3.612, 7.319, 6.365], [1.913, 6.318, 11.654], [7.721, 10.218, 5.896], [0.664, 5.128, 5.716], [2.115, 6.365, 8.413], [6.062, 6.389, 8.103], [0.473, 4.028, 10.823], [2.249, 4.91, 5.957], [8.604, 1.15, 8.19], [9.87, 1.815, 5.732], [2.898, 4.194, 10.17], [3.413, 8.773, 11.112], [8.769, 6.538, 10.22], [9.361, 3.34, 5.395], [0.924, 1.578, 5.267], [7.606, 2.42, 8.005], [9.434, 7.773, 7.912], [8.337, 8.736, 5.594], [8.998, 7.963, 9.46], [4.711, 6.505, 7.243], [4.27, 2.579, 11.621], [7.852, 10.403, 7.509], [8.094, 9.889, 11.911], [9.651, 4.77, 6.138], [9.295, 4.494, 7.711], [10.042, 8.793, 10.412], [6.132, 10.405, 5.551], [3.072, 6.178, 5.308], [9.044, 4.942, 12.316], [4.128, 8.732, 5.778], [7.008, 7.414, 7.328], [8.808, 6.131, 5.804], [6.715, 4.896, 8.093], [2.352, 7.602, 7.374], [0.15, 9.826, 12.749], [8.712, 0.802, 5.153], [9.838, 9.962, 15.225], [2.51, 1.845, 7.464], [8.358, 0.78, 9.779], [6.909, 6.307, 12.046], [0.869, 5.986, 9.334], [8.618, 1.635, 24.774], [2.794, 6.839, 20.782], [8.334, 10.382, 20.819], [4.756, 5.658, 17.588], [10.488, 0.99, 17.177], [8.587, 3.386, 22.82], [1.87, 8.705, 21.026], [9.754, 3.228, 19.214], [0.933, 8.621, 24.847], [4.385, 8.591, 21.192], [7.165, 1.558, 20.975], [1.753, 3.182, 19.054], [4.742, 5.123, 23.304], [8.621, 8.628, 24.783], [8.585, 10.375, 22.828], [6.312, 6.851, 19.613], [5.862, 3.377, 23.007], [3.372, 1.628, 24.786], [8.59, 6.886, 22.818], [4.426, 10.424, 19.235], [0.617, 6.88, 23.018], [3.121, 3.355, 20.638], [4.473, 1.639, 21.181], [9.672, 5.191, 20.965], [3.373, 8.619, 24.774], [7.331, 6.877, 24.4], [1.922, 1.591, 20.951], [9.997, 5.132, 23.305], [10.034, 5.483, 17.615], [2.258, 5.566, 17.794], [7.326, 3.381, 24.4], [3.338, 6.857, 22.826], [8.086, 6.815, 20.752], [3.013, 10.386, 20.725], [9.998, 8.626, 23.317], [3.332, 10.38, 22.829], [3.333, 3.368, 22.82], [3.371, 5.114, 24.78], [9.998, 1.629, 23.312], [0.931, 1.63, 24.842], [0.928, 5.129, 24.838], [7.329, 10.379, 24.408], [5.596, 8.641, 19.601], [1.905, 4.985, 20.926], [0.61, 3.379, 23.021], [2.082, 10.375, 24.417], [6.182, 8.624, 24.832], [0.611, 10.376, 23.034], [8.372, 3.342, 20.666], [5.873, 4.892, 19.186], [6.176, 5.128, 24.829], [1.7, 10.324, 19.088], [8.618, 5.136, 24.771], [0.597, 4.862, 19.281], [5.704, 1.661, 19.518], [1.905, 2.138, 12.297], [9.743, 1.613, 21.204], [2.081, 6.871, 24.411], [0.372, 8.726, 19.531], [1.066, 6.877, 19.574], [4.741, 1.628, 23.31], [9.651, 8.58, 21.179], [6.179, 1.634, 24.833], [7.113, 8.721, 20.986], [9.628, 10.418, 19.344], [4.749, 8.623, 23.307], [0.47, 1.568, 19.448], [5.857, 10.378, 23.023], [4.49, 3.23, 19.133], [2.082, 3.375, 24.409], [5.863, 6.873, 23.009], [4.406, 5.175, 20.925], [3.414, 10.173, 16.669], [8.923, 7.291, 18.9], [3.702, 2.206, 14.133], [3.23, 7.462, 16.496], [7.17, 4.986, 20.902], [3.694, 7.403, 18.96], [0.548, 1.46, 14.235], [0.742, 6.648, 15.544], [3.475, 6.48, 17.633], [9.862, 10.18, 16.78], [9.853, 2.462, 12.296], [1.906, 9.63, 14.752], [6.834, 10.265, 17.524], [7.533, 5.436, 17.912], [7.012, 10.337, 19.092], [7.0, 3.176, 19.109], [8.715, 7.083, 16.31], [8.256, 10.187, 16.922], [8.712, 6.332, 17.603], [0.651, 2.61, 13.223], [3.436, 1.872, 12.741], [0.837, 3.945, 13.802], [6.032, 8.985, 17.362], [6.067, 1.026, 17.209], [0.037, 8.944, 17.364]]}, "structure_after_r2SCAN": {"cell_angstrom": [10.5, 10.5, 30.0], "elements": "Si Si Si O Si O Si O O O O Si Si Si Si O O Si O Si Si O O Si O Si O O Si O O Si O Si O Si Si O Si Si Si O O O O O O O O Si O O O O Si O O O O O O O O O O O O O O O O O O Hf Hf O O O O O O O O O Hf O O O O O O O O Hf O O O Hf O Hf O O Hf O Hf Hf Hf O O O Hf O O Hf Hf O O Hf O O Hf Hf O O O Hf Hf O O Hf Hf O Hf O O O O Hf Hf O O Hf O O Ba O O O O O O Ba P P O O P O O O O O P P P O O O O", "tags": "1011110001110111010111011010011010000100011100000101010010010000010101112111121121112221222121112212112211222222221122221121211112112121121212211111111111111111111111111", "positions_angstrom": [[3.212, 7.172, 11.092], [4.583, 10.281, 6.078], [5.718, 5.955, 11.026], [7.627, 8.771, 9.623], [9.574, 8.992, 11.963], [8.453, 3.68, 10.042], [7.96, 3.932, 8.463], [3.571, 0.845, 5.32], [2.392, 4.998, 7.582], [3.819, 0.372, 12.44], [5.871, 6.789, 9.645], [8.506, 6.299, 11.806], [2.43, 1.911, 5.836], [4.157, 10.215, 10.977], [4.322, 3.434, 10.209], [3.29, 0.564, 9.866], [4.439, 0.126, 7.68], [1.572, 5.099, 10.546], [9.932, 1.533, 7.336], [9.498, 3.69, 11.286], [7.421, 10.118, 10.494], [4.442, 6.47, 11.844], [4.771, 2.489, 8.858], [0.64, 10.111, 14.287], [5.55, 4.41, 10.556], [3.667, 1.329, 8.482], [3.23, 6.777, 9.524], [2.744, 3.464, 5.408], [8.448, 7.494, 6.634], [9.203, 7.523, 12.585], [5.784, 10.315, 10.682], [3.612, 7.319, 6.365], [1.914, 6.295, 11.636], [7.721, 10.218, 5.896], [0.664, 5.128, 5.716], [2.115, 6.365, 8.413], [6.062, 6.389, 8.103], [0.5, 3.975, 10.806], [2.249, 4.91, 5.957], [8.604, 1.15, 8.19], [9.87, 1.815, 5.732], [2.902, 4.22, 10.112], [3.462, 8.762, 11.139], [8.762, 6.491, 10.192], [9.361, 3.34, 5.395], [0.924, 1.578, 5.267], [7.606, 2.42, 8.005], [9.434, 7.773, 7.912], [8.337, 8.736, 5.594], [9.013, 7.932, 9.472], [4.711, 6.505, 7.243], [4.155, 2.564, 11.572], [7.852, 10.403, 7.509], [8.186, 9.87, 11.912], [9.651, 4.77, 6.138], [9.295, 4.494, 7.711], [10.081, 8.731, 10.408], [6.132, 10.405, 5.551], [3.072, 6.178, 5.308], [9.081, 4.878, 12.29], [4.128, 8.732, 5.778], [7.008, 7.414, 7.328], [8.808, 6.131, 5.804], [6.715, 4.896, 8.093], [2.352, 7.602, 7.374], [0.268, 9.653, 12.76], [8.712, 0.802, 5.153], [9.918, 9.473, 15.19], [2.51, 1.845, 7.464], [8.389, 0.764, 9.769], [6.924, 6.228, 12.03], [0.865, 5.973, 9.32], [8.519, 0.717, 24.779], [2.736, 5.943, 20.778], [8.278, 9.469, 20.82], [4.702, 4.743, 17.569], [10.396, 0.241, 17.278], [8.489, 2.468, 22.824], [1.786, 7.806, 21.024], [9.695, 2.34, 19.253], [0.834, 7.703, 24.852], [4.302, 7.656, 21.172], [7.086, 0.634, 20.978], [1.692, 2.288, 19.07], [4.644, 4.206, 23.309], [8.523, 7.71, 24.788], [8.486, 9.457, 22.832], [6.255, 5.938, 19.61], [5.763, 2.459, 23.012], [3.273, 0.71, 24.791], [8.492, 5.968, 22.823], [4.395, 9.508, 19.256], [0.519, 5.962, 23.023], [3.05, 2.451, 20.647], [4.394, 0.724, 21.176], [9.593, 4.311, 20.964], [3.275, 7.701, 24.779], [7.233, 5.959, 24.405], [1.848, 0.68, 20.964], [9.899, 4.214, 23.31], [9.968, 4.588, 17.63], [2.204, 4.652, 17.777], [7.228, 2.463, 24.405], [3.24, 5.939, 22.831], [8.022, 5.905, 20.762], [2.954, 9.482, 20.733], [9.899, 7.709, 23.322], [3.234, 9.462, 22.834], [3.234, 2.45, 22.825], [3.273, 4.197, 24.785], [9.9, 0.711, 23.317], [0.832, 0.712, 24.847], [0.83, 4.211, 24.843], [7.231, 9.461, 24.413], [5.56, 7.728, 19.61], [1.833, 4.092, 20.932], [0.511, 2.461, 23.026], [1.984, 9.457, 24.422], [6.084, 7.707, 24.836], [0.512, 9.458, 23.039], [8.289, 2.429, 20.676], [5.814, 3.98, 19.184], [6.078, 4.21, 24.834], [1.663, 9.422, 19.082], [8.52, 4.218, 24.776], [0.53, 3.964, 19.306], [5.652, 0.749, 19.525], [1.824, 1.904, 12.305], [9.655, 0.692, 21.202], [1.983, 5.953, 24.416], [0.322, 7.828, 19.535], [1.022, 5.984, 19.535], [4.642, 0.711, 23.315], [9.578, 7.657, 21.168], [6.08, 0.716, 24.838], [7.038, 7.822, 20.994], [9.584, 9.496, 19.343], [4.651, 7.705, 23.312], [0.405, 0.678, 19.472], [5.758, 9.46, 23.028], [4.438, 2.323, 19.154], [1.983, 2.457, 24.414], [5.765, 5.955, 23.014], [4.328, 4.288, 20.904], [3.348, 9.152, 16.814], [8.864, 6.415, 18.889], [3.638, 2.343, 14.077], [3.168, 6.515, 16.448], [7.091, 4.072, 20.902], [3.628, 6.51, 18.913], [0.318, 1.258, 14.22], [0.686, 5.698, 15.642], [3.422, 5.559, 17.612], [9.847, 9.438, 16.768], [9.819, 2.337, 12.202], [2.064, 9.726, 14.754], [6.813, 9.36, 17.506], [7.486, 4.528, 17.927], [6.997, 9.433, 19.066], [6.946, 2.261, 19.107], [8.654, 6.178, 16.316], [8.241, 9.305, 16.866], [8.648, 5.439, 17.615], [0.565, 2.379, 13.209], [3.391, 1.846, 12.742], [0.773, 3.711, 13.791], [6.032, 8.069, 17.345], [6.037, 0.111, 17.185], [0.052, 8.173, 17.235]]}, "run_times": ["melt and quench of 2 cells with the learned potential PET-MAD, 64 runs (169 atoms): 2,009 to 7,471 s each on 4 vCPUs (AMD EPYC, Intel Xeon).", "r²SCAN relaxation, 128 runs (169 atoms): 152 to 1,384 s each on 16 vCPUs (AMD EPYC, Intel Xeon).", "HSE06 single point, 4 runs (169 atoms): 619 to 763 s each on 16 vCPUs (AMD EPYC)."]}